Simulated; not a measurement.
{"formula": "PSeS3", "space_group": "P2_1/c", "property": "electric field gradients and quadrupole couplings", "method": {"name": "r²SCAN+rVV10", "program": "dft", "known_error": "In our tests on 74 crystals, 83 quadrupole couplings of various elements lay typically 10% from the measured ones, and within 25% four times in five, though small ones can be far off."}, "notes": ["The gradients are for atoms at rest. Vzz is the tensor's principal value of largest size. A coupling is the size of eQVzz/h, for the isotope's tabulated quadrupole moment Q (Stone, IAEA, INDC(NDS)-0833, 2021). A site's number counts its element's sites in the structure's order.", "The remaining notes are on the crystal's structure and ground state.", "The gap in r²SCAN+rVV10 is typically 20 to 30% too narrow, by our tests."], "caution": "The crystal's structure or ground state is in some doubt; see the notes after the results.", "structure": {"cell": {"a": 6.576, "b": 9.328, "c": 9.723, "beta": 119.48}, "sites": [["P", "4e", 0.0891, 0.082, 0.0947], ["Se", "4e", 0.102, 0.6218, 0.1469], ["S", "4e", 0.195, 0.8218, 0.8896], ["S", "4e", 0.208, 0.2412, 0.9982], ["S", "4e", 0.3511, 0.0059, 0.2834]], "relaxed_in": "r²SCAN+rVV10", "starting_structure": "a calculated one from the Open Quantum Materials Database"}, "values": {"sites": {"P": {"Vzz_1e21_V_per_m2": -3.68, "asymmetry": 0.38}, "Se": {"Vzz_1e21_V_per_m2": -71.3, "asymmetry": 0.33}, "S1": {"Vzz_1e21_V_per_m2": -22.6, "asymmetry": 0.6, "Vzz_axis": "at 88° to its shortest bond (to P)", "isotope": "33S", "quadrupole_coupling_size_MHz": 38.0, "highest_NQR_line_MHz": 20.1}, "S2": {"Vzz_1e21_V_per_m2": -22.6, "asymmetry": 0.65, "Vzz_axis": "at 86° to its shortest bond (to P)", "isotope": "33S", "quadrupole_coupling_size_MHz": 38.0, "highest_NQR_line_MHz": 20.3}, "S3": {"Vzz_1e21_V_per_m2": 17.7, "asymmetry": 0.18, "Vzz_axis": "towards a neighbouring P", "isotope": "33S", "quadrupole_coupling_size_MHz": 29.7, "highest_NQR_line_MHz": 14.9}}}, "ground_state": {"method": "r²SCAN+rVV10", "program": "dft", "energy_above_hull_meV_per_atom": 64, "magnetic_order": "none"}, "notes_on_the_results": {"notes": ["By Löwdin's projections, S1's p orbital along the axis of Vzz holds 1.82 electrons, and the two across it 1.22 each on average; S2's p orbital along the axis of Vzz holds 1.82 electrons, and the two across it 1.22 each on average; S3's p orbital along the axis of Vzz holds 1.15 electrons, and the two across it 1.70 each on average. These counts move charge from anions to cations, so they compare only between sites with like neighbours, and to about 0.03 electron. In our tests such counts followed large changes of a gradient, but not always those of about 10%.", "The remaining notes are on the crystal's structure and ground state.", "The crystal's relaxation moved far from the starting structure."]}, "run_times": {"this_property": ["r²SCAN+rVV10 single point with electric field gradients (20 atoms, 84 k-points): 15 s on 16 vCPUs (AMD EPYC).", "r²SCAN+rVV10 single point (20 atoms, 84 k-points): 16 s on 16 vCPUs (AMD EPYC).", "Together these used 8.3 vCPU-minutes."]}}